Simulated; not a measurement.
{"formula": "Sr2Ca5Sn3N2", "space_group": "Cmmm", "property": "band gap", "method": {"name": "HSE06, without phonons or spin–orbit coupling, but for the values that name the coupling", "program": "dft", "known_error": "In our tests HSE06 closed several narrow gaps, of up to 0.3 eV, and an optical one of 0.75 eV. A zero can also be false where the real crystal has a lower symmetry."}, "notes": ["The calculation keeps the crystal's symmetry, so it could miss a gap that needs orbitals or charges to order, or atoms to pair."], "structure": {"cell": {"a": 5.13, "b": 24.237, "c": 4.954}, "sites": [["Sr", "4i", 0, 0.401, 0], ["Ca", "2a", 0, 0, 0], ["Ca", "4i", 0, 0.1981, 0], ["Ca", "4j", 0, 0.0947, 0.5], ["Sn", "2c", 0.5, 0, 0.5], ["Sn", "4j", 0, 0.2891, 0.5], ["N", "4i", 0, 0.1041, 0]], "relaxed_in": "r²SCAN", "starting_structure": "a calculated one from the Open Quantum Materials Database"}, "values": {"band_gap_eV": 0.0, "band_gap_with_spin_orbit_eV": 0.0}, "ground_state": {"method": "r²SCAN", "program": "dft", "energy_above_hull_meV_per_atom": 26, "band_gap_eV": 0.0, "band_gap_with_spin_orbit_eV": 0.0, "magnetic_order": "none"}, "notes_on_the_results": {"notes": ["When HSE06 is made self-consistent with spin–orbit coupling, there is still no gap."]}, "run_times": {"this_property": ["HSE06 single point with band energies (12 atoms, 60 k-points, bands at 5 k-points): 41 s on 16 vCPUs (Intel Xeon).", "r²SCAN+SOC single point with band energies (12 atoms, 100 k-points, with a search for the band edges over many further k-points): 55 s on 16 vCPUs (Intel Xeon).", "HSE06+SOC single point with band energies (12 atoms, 60 k-points, bands at 3 k-points): 3.8 min on 32 vCPUs (Intel Xeon).", "Together these used 2.4 vCPU-hours."]}}